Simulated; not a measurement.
{"formula": "Zr5Ge3", "space_group": "I4/mcm", "property": "electric field gradients and quadrupole couplings", "method": {"name": "r²SCAN", "program": "dft", "known_error": "In our tests on 74 crystals, 83 quadrupole couplings of various elements lay typically 10% from the measured ones, and within 25% four times in five, though small ones can be far off."}, "notes": ["The gradients are for atoms at rest. Vzz is the tensor's principal value of largest size. A coupling is the size of eQVzz/h, for the isotope's tabulated quadrupole moment Q (Stone, IAEA, INDC(NDS)-0833, 2021). A site's number counts its element's sites in the structure's order."], "caution": "Some of these results are doubtful; see the notes after them.", "structure": {"cell": {"a": 7.1, "c": 12.553}, "sites": [["Zr", "4c", 0, 0, 0], ["Zr", "16l", 0.1616, 0.6616, 0.1502], ["Ge", "4a", 0, 0, 0.25], ["Ge", "8h", 0.3645, 0.8645, 0]], "relaxed_in": "r²SCAN", "starting_structure": "a calculated one from the Alexandria database"}, "values": {"sites": {"Zr1": {"Vzz_1e21_V_per_m2": 12.2, "asymmetry": 0.0, "isotope": "91Zr", "quadrupole_coupling_size_MHz": 52.0, "highest_NQR_line_MHz": 15.6}, "Zr2": {"Vzz_1e21_V_per_m2": -1.21, "asymmetry": 0.62, "isotope": "91Zr", "quadrupole_coupling_size_MHz": 5.14, "highest_NQR_line_MHz": 1.45}, "Ge1": {"Vzz_1e21_V_per_m2": 2.06, "asymmetry": 0.0, "Vzz_axis": "along c (towards a neighbouring Zr)", "isotope": "73Ge", "quadrupole_coupling_size_MHz": 9.76, "highest_NQR_line_MHz": 1.63}, "Ge2": {"Vzz_1e21_V_per_m2": 8.56, "asymmetry": 0.76, "Vzz_axis": "at right angles to c (towards a neighbouring Ge)", "isotope": "73Ge", "quadrupole_coupling_size_MHz": 40.6, "highest_NQR_line_MHz": 6.44}}}, "ground_state": {"method": "r²SCAN", "program": "dft", "energy_above_hull_meV_per_atom": 62, "magnetic_order": "none"}, "notes_on_the_results": {"notes": ["By Löwdin's projections, Ge1's p orbital along the axis of Vzz holds 1.10 electrons, and the two across it 1.10 each on average; Ge2's p orbital along the axis of Vzz holds 0.92 electrons, and the two across it 1.11 each on average. These counts move charge from anions to cations, so they compare only between sites with like neighbours, and to about 0.03 electron. In our tests an imbalance of under 0.2 electron followed the gradient poorly.", "At Zr1 and Zr2, a coarser mesh of k-points may change the gradient by up to a quarter, or by 0.04 × 10²¹ V/m² where it is small.", "The remaining notes are on the crystal's structure and ground state.", "The crystal lies 62 meV per atom above another structure of this formula, one from the Materials Project in space group P6_3/mcm."]}, "run_times": {"this_property": ["r²SCAN single point with electric field gradients (16 atoms, 600 k-points): 14 s on 16 vCPUs (AMD EPYC).", "r²SCAN single point with electric field gradients (16 atoms, 288 k-points): 29 s on 4 vCPUs (AMD EPYC).", "r²SCAN single point (16 atoms, 288 k-points): 50 s on 4 vCPUs (AMD EPYC).", "Together these used 9.0 vCPU-minutes."]}}